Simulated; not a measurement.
{"material": "amorphous Zr₇₇P₂₃", "nominal_atomic_percent": {"P": 23.0, "Zr": 77.0}, "how_its_cells_were_made": "The learned potential PET-MAD-S 1.6 cooled 6 melts of about 100 atoms (starting temperature 2500 to 2700 K) at 27 to 30 K/ps, with its pressure corrected to DFT's, to 45% of their starting temperature, and then to 300 K in a few ps. VASP, in r²SCAN at one k-point, without spin, then relaxed each glass's atoms and volume at 0 K. So fast a quench leaves more disorder than a real glass has, and the composition may really crystallise or unmix.", "cell": "Number 2 of 6. One cell's values scatter about the glass's.", "atoms_in_the_cell": {"P": 24, "Zr": 79}, "structure": {"method": "A learned potential's quench, relaxed in r²SCAN by VASP.", "cubic_cell_side_angstrom": 12.846, "positions_angstrom": {"P": [[7.16, 5.3, 0.15], [4.37, 1.66, 5.98], [10.0, 12.09, 11.45], [10.52, 7.14, 9.4], [11.95, 11.97, 4.63], [7.44, 9.43, 10.0], [2.41, 12.19, 8.76], [12.51, 3.12, 3.91], [1.78, 4.13, 7.65], [0.33, 0.17, 0.58], [12.15, 4.07, 12.41], [6.24, 4.65, 7.97], [11.03, 4.33, 7.2], [1.1, 8.51, 12.14], [2.66, 8.82, 3.04], [10.96, 9.21, 1.23], [6.2, 1.48, 11.06], [2.01, 5.7, 1.66], [4.05, 2.32, 1.3], [9.1, 9.68, 5.44], [9.26, 0.23, 6.68], [5.29, 5.23, 4.09], [11.4, 6.8, 4.03], [6.82, 10.95, 0.7]], "Zr": [[2.19, 3.43, 3.05], [8.42, 6.98, 11.14], [5.01, 6.22, 11.7], [4.73, 10.38, 2.36], [4.59, 4.97, 1.45], [7.59, 4.89, 2.7], [0.76, 8.15, 5.21], [6.7, 2.6, 0.61], [2.53, 6.8, 7.22], [11.05, 7.49, 6.67], [5.93, 1.98, 8.41], [1.93, 9.86, 7.71], [12.27, 10.66, 12.09], [0.28, 5.06, 5.6], [7.06, 4.16, 10.52], [1.78, 2.3, 5.57], [9.34, 12.15, 4.25], [12.34, 5.1, 2.09], [1.51, 5.81, 12.01], [10.06, 9.88, 9.77], [10.16, 4.52, 4.59], [6.72, 7.86, 0.98], [4.06, 4.21, 6.22], [3.7, 9.32, 5.45], [8.39, 9.87, 2.68], [11.46, 7.14, 12.01], [3.85, 4.82, 9.22], [11.35, 11.71, 1.96], [12.62, 2.38, 8.22], [1.12, 3.45, 10.38], [1.39, 10.81, 4.12], [4.74, 12.74, 0.2], [1.96, 10.82, 1.11], [3.03, 7.78, 10.08], [5.14, 9.62, 8.39], [2.85, 6.29, 4.04], [10.63, 4.37, 10.07], [6.58, 12.57, 2.96], [12.74, 11.68, 9.27], [1.47, 2.63, 0.47], [8.71, 5.7, 7.84], [11.18, 9.41, 3.97], [11.21, 1.59, 5.58], [8.22, 8.56, 7.65], [0.38, 8.03, 1.9], [9.71, 7.0, 1.77], [1.76, 0.43, 11.15], [4.36, 12.08, 6.8], [3.96, 2.69, 11.4], [5.39, 2.7, 3.55], [5.42, 9.54, 11.71], [10.32, 0.26, 8.99], [11.34, 2.14, 1.77], [5.67, 6.89, 6.36], [4.66, 12.43, 9.94], [5.53, 7.73, 3.42], [8.82, 1.85, 10.86], [0.91, 12.64, 6.56], [7.39, 11.97, 11.03], [8.77, 0.1, 0.84], [8.61, 7.23, 4.68], [11.72, 1.44, 11.63], [3.39, 7.9, 0.7], [8.96, 9.7, 12.51], [0.68, 0.69, 3.17], [8.45, 2.11, 3.23], [0.04, 5.84, 8.76], [8.93, 2.68, 7.73], [7.28, 4.16, 5.59], [2.49, 10.45, 10.93], [2.92, 1.84, 8.39], [6.1, 7.03, 9.34], [9.53, 4.08, 0.18], [7.49, 11.66, 7.92], [6.92, 0.99, 5.63], [12.84, 8.7, 9.61], [11.08, 10.84, 6.9], [6.52, 10.18, 5.27], [3.63, 0.17, 3.68]]}}, "density": {"method": "The volume that VASP's r²SCAN gave after the learned potential's quench.", "known_error": "Against 31 measured amorphous metals it was 3% high on average, and its root-mean-square error in a change was 9%.", "g_per_cm3": 6.23}, "resistivity": {"method": "Calculated by the Kubo–Greenwood formula, in r²SCAN without spin, by our plane-wave PAW DFT code, at 500 eV on a shifted 3×3×3 mesh. The formula's delta function is broadened to a half-width of 0.1 eV at 1/e of its height. The conductivity is averaged over the axes. The structure is VASP's relaxed one, with no thermal motion, so the temperature enters only by the Fermi function. Spin–orbit coupling, localisation beyond the cell, and a real sample's impurities, voids and surfaces are left out.", "known_error": "It narrowly missed our bar on 93 measured amorphous metals with under 40% of Mn, Fe and Co. It was about 10% low on average, and the root-mean-square error of the logarithm was 26% (32% among films), against 53% for one constant. By a split made afterwards, the 71 that are based on transition metals give 21% against 28%, with 83% of clearly different pairs in the right order, where our bar is 85%. All ten that measure over 300 µΩ cm came out at 0.4 to 0.7 of that. Only one of the 93 held nitrogen, and none was a boride or phosphide of an early transition metal.", "at_300_k_microohm_cm": 190.0, "at_other_broadenings_microohm_cm": {"0.05 eV": 188.0, "0.2 eV": 186.0, "0.4 eV": 176.0}, "notes_on_the_results": {"cautions": ["Among the checked alloys that were calculated at 100 to 200 µΩ cm, one constant did as well as this method (22%), so a small difference from another such alloy may not be real."]}}, "density_of_states": {"method": "Our sums over the same levels, in r²SCAN without spin, by our plane-wave PAW DFT code, each broadened by exp(−x²/s²) with s = 0.15 eV, and counting both spins.", "known_error": "It wasn't checked against measurements. A measured Sommerfeld coefficient is larger than the bare one, by the electrons' coupling to vibrations and spins.", "at_the_fermi_level_per_ev_and_atom": 0.83}, "run_times": ["r²SCAN ground state and Kubo–Greenwood sums in our DFT code (103 atoms): 272 s on 16 vCPUs (AMD EPYC)."]}